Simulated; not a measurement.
{"formula": "Mg2CdTe3", "space_group": "Cc", "property": "point defect", "of": {"defect": "Tb on Cd's site"}, "method": {"name": "r²SCAN+rVV10 supercell at one k-point, searched from several starting structures in PBEsol, corrected for its size, and set against HSE06's band edges, with the 4f electrons of Tb held in the core, as many as Tb³⁺ has", "program": "VASP 6.6.1, with our DFT code for the band edges and the permittivity, and pydefect 0.10.1 for the correction", "known_error": "This sort of defect wasn't checked systematically, but donors' levels deeper than 0.1 eV were 0.4 eV from measured ones on average, and anion vacancies' 0.6 eV; any level at which the 4f shell of Tb gains or loses an electron is missing, and so is any charge that needs one; formation energies were 0.5 eV off for Schottky and Frenkel pairs, nearly all in halides, and a like calculation of neutral oxygen vacancies was 0.8 eV off."}, "notes": ["Charges from +1 to −3 were calculated, in a supercell of 48 atoms whose images lie 12.1 Å apart. There, at one mean-value k-point, away from Γ, VASP relaxed 18 defect structures with PBEsol, and then, with r²SCAN+rVV10, the best at each charge that the defect held. A relaxation stops, often at its first step in the second functional, once it is predicted to gain under 4 meV more in the first or 8 meV in the second, and that gain is counted. One that runs out of steps may have up to 50 meV left. The size correction (after Kumagai and Oba) uses a static permittivity of 8.1 to 8.2 by axis.", "The 4f electrons of Tb are held in the core, so any band edge, level or trapping that they would bring is left out.", "This Tb has its usual valence at a charge of +1, so at −1 the last electrons may be trapped on the host's atoms beside it. Only the nearest neighbours are listed, so longer bonds may be left out. HSE06 often makes so wide a gap too narrow, by a few tenths of an eV or, in the widest, by over 2 eV, so levels may lie further from one edge or both than is given, and one just inside the true gap may be missed. The edges' error also passes into the formation energies of charged states, and of those with a shallow or localised carrier.", "The remaining notes are on the crystal's structure and ground state.", "The gap in r²SCAN+rVV10 is typically 20 to 30% too narrow, by our tests.", "With spin–orbit coupling a gap in r²SCAN+rVV10 is usually too narrow, so it needn't be nearer the real one than the gap without."], "caution": "Some of these results are doubtful; see the notes after them.", "structure": {"cell": {"a": 7.914, "b": 13.713, "c": 7.921, "beta": 109.45}, "sites": [["Mg", "4a", 0, 0.0831, 0], ["Mg", "4a", 0.0017, 0.2495, 0.5001], ["Cd", "4a", 0.0016, 0.4161, 1.0007], ["Te", "4a", 0.3733, 0.0853, 0.122], ["Te", "4a", 0.3748, 0.2524, 0.6272], ["Te", "4a", 0.3806, 0.4166, 0.1272]], "relaxed_in": "r²SCAN+rVV10", "starting_structure": "a calculated one from the Alexandria database"}, "values": {"host_band_gap_eV": 2.71, "stable_charges": [1, -1], "transition_levels": [{"charges": "+1/-1", "above_valence_band_eV": 2.33, "below_conduction_band_eV": 0.38}], "formation_energy_with_fermi_level_at_valence_band_top_eV": {"+1": -0.25, "-1": 4.41, "-2": 7.89}, "formation_energy_with_fermi_level_in_mid_gap_eV": 1.11, "growth_for_these_energies": {"favours_the_defect": "most", "chemical_potentials_from_elements_at_0_K_eV": {"Tb": -2.66, "Cd": 0.0}, "in_equilibrium_with": ["elemental Cd", "solid MgTe from the Materials Project", "solid Tb₂Te₃ from the Materials Project"]}}, "ground_state": {"method": "r²SCAN+rVV10", "program": "our DFT code", "energy_above_hull_meV_per_atom": 2, "magnetic_order": "none"}, "notes_on_the_results": {"notes": ["Aligned by the mean electrostatic potential, HSE06's valence-band top lies 0.26 eV below r²SCAN+rVV10's, and its conduction-band bottom 0.06 eV above r²SCAN+rVV10's, whose gap is 2.39 eV with the supercell's settings. These values leave out spin–orbit coupling, which narrows the ground state's gap by 0.26 eV. Unless it is said below, a deep level stays put while those edges move, so its depth changes by that edge's shift.", "The level (+1/−1) takes more than one electron at once (negative U), and there the charge 0 lies 0.16 eV higher with its electron self-trapped (and its self-interaction taken out).", "At a charge of +1, it has 4 Te at 2.95 Å, where Cd had 4 Te at 2.83 Å. At a charge of −1, it has 4 Te at 2.96 to 3.07 Å and 1 Cd at 3.02 Å, where Cd had 4 Te at 2.83 Å, and lies 0.4 Å off the site, and one Cd atom has moved 1.8 Å towards the defect's site.", "These energies put the crystal 2 meV per atom above its competing phases of other formulas, which is within the functional's error, so it is taken as level with them, which narrows the chemical potentials' range or fixes them.", "The following capture's numbers are only for information, and aren't settled, since one of its two states is never stable. At a charge of 0 the defect can capture a hole from the valence-band top, which frees 2.49 eV. The atoms then move, by 7.5 amu^½ Å in mass-weighted distance, and give 0.31 eV to phonons, so the emission peaks at 2.17 eV. Of that relaxation, 0.09 eV is the correction for the cell's size, mostly for the ions' polarisation beyond it. The motion and its forces are only those within the cell. By the forces that set off that motion, the phonons' mean energy is 17 meV, and so the Huang–Rhys factor is 19. That makes the band 0.17 eV wide at half its height in the cold, and 0.30 eV at 300 K. The two states' parabolas cross 3.8 eV up, which is the classical barrier to capture without light. Any error in HSE06's gap passes into these energies. This capture is at the level (+1/0), 2.49 eV above the valence-band top and 0.22 eV below the conduction-band bottom. That isn't among the levels above, since the state at a charge of 0 misses being stable by 0.16 eV where it comes nearest. In that state the electron traps itself. 62% of its orbital is on one Tb, with 12% on one Cd, 5.0 Å away. The Tb's 4 bonds to Te, of 2.95 Å, lengthen by between 0.01 and 0.06 Å. The Tb moves 0.27 Å relative to those neighbours.", "With the Fermi level at the valence-band top, the formation energy is 2.24 eV at a charge of 0 and 10.86 eV at −3. By these runs those charges are never stable, and in a larger cell the defect may not keep −3.", "With the Fermi level less than 0.25 eV above the valence-band top its energy is below zero, so it would form until it had pushed the Fermi level back."]}, "run_times": {"this_property": ["Our DFT code, r²SCAN single point, 2 runs (12 atoms): 36 s (3×3×3 k-mesh) and 56 s (96 k-points) on 4 vCPUs (Intel Xeon Platinum 8488C).", "Our DFT code, r²SCAN single point with band energies, 3 runs (12 atoms): from 12 s (3×3×3 k-mesh, bands at 5 k-points) to 37 s (3×3×3 k-mesh, bands at 80 k-points) on 4 vCPUs (AMD EPYC), summing to 81 s.", "Our DFT code, HSE06 single point with band energies (12 atoms, 3×3×3 k-mesh, bands at 1 k-point): 86 s on 16 vCPUs (AMD EPYC).", "Our DFT code, r²SCAN DFPT Γ-point phonons, permittivity and Born charges with their ground state (12 atoms, 36 k-points, further k-points of its own for the field's response): 77 s on 16 vCPUs (AMD EPYC).", "pydefect, finite-size charge corrections, 26 runs: 2 to 3 s each on 4 vCPUs (AMD EPYC), summing to 64 s.", "Its runs, timed or not, include those on the perfect crystal, and any on an element, but not those behind its hull of competing phases."]}}